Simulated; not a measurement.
{"formula": "BaAuGa", "space_group": "P-6m2", "property": "orbital make-up of the electronic states", "method": {"name": "r²SCAN, with Löwdin's projections of the states", "program": "our DFT code", "known_error": "In our tests on 61 crystals, our DFT code and VASP agreed within 0.05 eV on a centre and 1 point on a share nine times in ten, but another choice of orbitals often changes a share by 10 to 60% of itself, and typically moves a centre by 0.1 eV, or by 0.3 for an early metal's d and 0.7 for a metal's p."}, "notes": ["Our DFT code projects the states on free atoms' orbitals, made orthogonal by Löwdin's method, and our own script averages over energy, so counts and shares are approximate.", "A shell's centre is the mean energy of the middle 80% of its filled states, over all its element's atoms, and its marks are the means around their 10% and 90% points. Its count includes its share of the bonds, so a formally empty shell has one too.", "Energies are from the Fermi level, and states are counted down to −12 eV, or −17 for Ba 5p, Ga 4s and Ga 4p. A shell may have gaps between its marks, so its centre is a mean and needn't be a level. Weight in a distant band can pull a mark far out, and the centre too.", "Densities of states are of both spins, and are converged to about 5%, except beside narrow peaks and in dips. Those at the Fermi level are averaged over about 0.1 eV, so beside a steep edge they take in its tail.", "The rest of the states lies in shells that aren't named, such as most elements' outer s, or in no orbital, as between the atoms. Most metals' empty p shells aren't projected on, so their neighbours' counts and shares take in part of that weight.", "The empty d shell of Ba is projected on for the shares, and not for the counts.", "The d shell of Ba is wide enough to take in part of the neighbours' states, so its weight at the Fermi level can be too high.", "These states are calculated without spin–orbit coupling, which would split Au 5d and Ba 5p."], "caution": "The crystal's structure or ground state is in some doubt; see the notes after the results.", "values": {"filled_shells": {"Ba 5p": {"electrons_per_atom": 6.0, "centre_eV": -13.74, "lower_mark_eV": -13.9, "upper_mark_eV": -13.3}, "Au 5d": {"electrons_per_atom": 9.7, "centre_eV": -4.69, "lower_mark_eV": -5.3, "upper_mark_eV": -4.0}, "Ga 4s": {"electrons_per_atom": 1.6, "centre_eV": -5.96, "lower_mark_eV": -7.6, "upper_mark_eV": -2.0}, "Ga 4p": {"electrons_per_atom": 2.7, "centre_eV": -1.99, "lower_mark_eV": -6.3, "upper_mark_eV": -0.2}}, "states_at_the_fermi_level_per_eV_per_atom": 0.43, "mean_states_per_eV_per_atom_in_ranges_from_the_fermi_level": {"−1.5 to 0 eV": 0.5, "−0.3 to 0 eV": 0.6, "0 to 0.3 eV": 0.46, "0 to 1.5 eV": 0.65}, "shares_at_the_fermi_level_percent": {"Ga 4p": 56, "Ba 5d": 26, "Au 5d": 5, "Ga 4s": 3, "the rest": 9}, "states_at_the_fermi_level_per_eV_per_atom_of_its_element": {"Ba 5d": 0.34, "Au 5d": 0.07, "Ga 4s": 0.039, "Ga 4p": 0.73}}, "structure": {"cell": {"a": 4.609, "c": 4.616}, "sites": [["Ba", "1a", 0, 0, 0], ["Au", "1d", "1/3", "2/3", 0.5], ["Ga", "1f", "2/3", "1/3", 0.5]], "relaxed_in": "r²SCAN", "starting_structure": "a calculated one from the Alexandria database"}, "ground_state": {"method": "r²SCAN", "program": "our DFT code", "energy_above_hull_meV_per_atom": 63, "magnetic_order": "antiferromagnetic"}, "notes_on_the_results": {"notes": ["Within 1.5 eV of the Fermi level the density of states, per eV and atom and averaged over about 0.1 eV, is highest (1.11) at +0.60 eV. It stays above half of that from +0.28 to +1.08 eV. Within 1.5 eV of the Fermi level it is lowest (0.20) at −1.35 eV.", "The remaining notes are on the crystal's structure and ground state.", "The crystal lies 63 meV per atom above another structure of this formula, one from OQMD in space group P2_13.", "Only some starts reach its moments, and DFT often gives such a metal moments that the real one lacks, so this one's may not be real.", "In its magnetic order, a distortion strains the crystal by up to 0.2%, which is averaged out in the structure that is given."]}, "run_times": {"this_property": ["Our DFT code, r²SCAN single point with density of states, 2 runs (6 atoms, 9×9×9 k-mesh, 16×16×16 k-mesh for the density of states, spin-polarised): 87 s to 2.0 min each on 16 vCPUs.", "Of these, the runs added for the analysis of the shells (methods run: r²SCAN) used 32 vCPU-minutes.", "Of these, the runs added for the analysis of the Fermi level (methods run: r²SCAN) used 23 vCPU-minutes.", "A calculation may also rest on runs that weren't added for it."]}}